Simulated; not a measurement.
{"formula": "K3HgNi2F9", "space_group": "P-3m1", "property": "refractive index and optical absorption", "method": {"name": "r²SCAN+U by independent particles, moved to HSE06's gap, without excitons, local fields, phonons or spin–orbit coupling", "program": "dft", "known_error": "We have no test on magnets, and in our tests on 54 other crystals with direct gaps over 1.2 eV, it missed the refractive index measured below the gap by 3% on average."}, "notes": ["In a magnet one shift for all transitions is crude, and those within an ion's own shell, which colour many such crystals, are missing. If p, d or f levels of Hg form a band edge, spin–orbit coupling mixes them, which can brighten a weak or forbidden transition, though not one that parity forbids, and can shrink the spread between polarisations.", "Spin–orbit coupling, which is left out, narrows the band gap by an estimated 0.07 eV, and may move the onsets by as much.", "The onsets share the error of HSE06's gap. In our tests on 44 magnetic insulators of 3d metals, HSE06 missed the measured gap, mostly an edge of absorption, by 0.7 eV on average, and was usually too wide.", "The remaining notes are on the crystal's structure and ground state.", "In our tests on five chlorides and bromides, the gap in r²SCAN with a U was up to 1.5 eV too narrow. We have tested no fluoride, whose gap may be several eV too narrow.", "r²SCAN+U can choose the wrong magnetic order, or give one to a crystal that really has none."], "structure": {"cell": {"a": 5.848, "c": 7.369}, "sites": [["K", "1a", 0, 0, 0], ["K", "2d", "1/3", "2/3", 0.3155], ["Hg", "1b", 0, 0, 0.5], ["Ni", "2d", "1/3", "2/3", 0.8484], ["F", "3e", 0.5, 0, 0], ["F", "6i", 0.175, 0.825, 0.6902]], "relaxed_in": "r²SCAN+U (U = 2.4 eV on Ni)", "starting_structure": "a calculated one from the Alexandria database"}, "values": {"refractive_index_at_long_wavelengths": 1.54, "electronic_permittivity": 2.38, "refractive_index_at_589_nm": 1.56, "refractive_index_at_589_nm_by_polarisation": {"across c": 1.56, "along c": 1.57}, "birefringence_at_long_wavelengths": 0.01, "birefringence_at_589_nm": 0.01, "abbe_number": 47, "onset_of_direct_absorption_at_1_per_μm_eV": 4.76, "onset_above_band_gap_eV": 0.24, "onset_of_direct_absorption_at_10_per_μm_eV": 5.3, "direct_absorption_at_589_nm_per_μm": 0, "efficiency_of_an_ideal_solar_cell_0.5_μm_thick_by_direct_absorption_percent": 0.0}, "ground_state": {"method": "r²SCAN+U", "program": "dft", "energy_above_hull_meV_per_atom": 24, "magnetic_order": "antiferromagnetic"}, "notes_on_the_results": {"notes": ["Every transition is moved up by 1.17 eV, which makes the least direct gap 4.54 eV, as in HSE06. The band gap in HSE06 is 4.52 eV, and without phonons nothing is absorbed between the two.", "The transition across r²SCAN+U's least direct gap, at Γ, is weak: its Kane energy 2|p|²/m is 0.16 eV, as a mean over polarisations (0.23 across c and 0.00 along c). That is summed over the 2 transitions within about 0.03 eV of the lowest. The first transition at that point whose mean Kane energy is 1 eV or more lies 1.93 eV higher.", "Some polarisation reaches 1 per μm at 4.70 eV, and at 5.02 eV all of them do, a spread of 0.32 eV. By axis, it is first reached at 4.70 eV across c and 5.02 eV along c.", "Up to 12 eV, the mean ε₂, smoothed by 0.1 eV, has 5 peaks, of which the lowest in energy and the most prominent are 0.50 at 5.3 eV, 2.1 at 6.6 eV, 1.1 at 8.0 eV and 1.3 at 8.9 eV."]}, "run_times": {"this_property": ["HSE06 single point with band energies (15 atoms, 36 k-points, bands at 3 k-points, spin-polarised): 99 s on 16 vCPUs (Intel Xeon).", "r²SCAN+U single point with independent-particle optics (15 atoms, 240 k-points, 130 bands, k·p interpolation between the k-points, spin-polarised): 35 s on 16 vCPUs (AMD EPYC).", "r²SCAN+U single point with independent-particle optics (15 atoms, 240 k-points, 1 k-point for the optics, 35 empty bands, spin-polarised): 62 s on 16 vCPUs (Intel Xeon).", "Together these used 52 vCPU-minutes."]}}